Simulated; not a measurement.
{"formula": "Ca3VN3", "space_group": "Cmcm", "property": "quasiparticle band gap", "method": {"name": "G₀W₀ from r²SCAN, without phonons or spin–orbit coupling", "program": "dft", "known_error": "In our tests on nine chalcogenides, nitrides and silicides of early transition metals, G₀W₀ from r²SCAN missed the measured gap by 0.15 eV on average, and was usually too wide."}, "notes": ["The DFT code gives the quasiparticle levels, and our own scripts extrapolate them in plane waves and k-points and interpolate them onto a denser mesh of k-points.", "Coordinates of k are in the reciprocal axes of the conventional cell."], "caution": "Some of these results are doubtful; see the notes after them.", "values": {"band_gap_eV": 1.67, "gap_type": "direct, or nearly so", "valence_top_at": "zone-boundary point k = (0, 0, 0.5)", "conduction_bottom_at": "zone-boundary point k = (0, 0, 0.5)", "least_direct_gap_eV": 1.67, "numerical_error_eV": 0.07, "quasiparticle_weight_at_valence_top": 0.7, "quasiparticle_weight_at_conduction_bottom": 0.74, "gap_between_the_same_states_in_r²SCAN_eV": 1.26, "gap_between_the_same_states_with_bare_exchange_eV": 6.2}, "structure": {"cell": {"a": 8.49, "b": 10.329, "c": 5.053}, "sites": [["Ca", "4c", 0, 0.1083, 0.25], ["Ca", "8g", 0.2138, 0.3848, 0.25], ["V", "4c", 0, 0.6973, 0.25], ["N", "4c", 0, 0.8728, 0.25], ["N", "8g", 0.1928, 0.6241, 0.25]], "relaxed_in": "r²SCAN", "starting_structure": "a measured one from the Crystallography Open Database"}, "ground_state": {"method": "r²SCAN", "program": "dft", "energy_above_hull_meV_per_atom": 0, "band_gap_eV": 1.06, "magnetic_order": "none"}, "notes_on_the_results": {"notes": ["Other k-points, in another valley or along a flat band, lie so near an edge in energy that whether the gap is direct is too close to tell. Taken at face value, the valence band is 0.02 eV lower at the zone-boundary point k = (0.5, 0.5, 0.5) than at the zone-boundary point k = (0, 0, 0.5), and the conduction band is 0.07 eV higher at a point near k = (0.3, 0, 0) than at the zone-boundary point k = (0, 0, 0.5).", "In r²SCAN the conduction-band bottom is at a point near k = (0.3, 0, 0), where G₀W₀'s band is too near its own bottom to tell which is lower.", "In r²SCAN, G₀W₀'s two edge states lie 0.20 eV farther apart than r²SCAN's own band edges.", "On 64 k-points, with the screening and the empty bands cut off at 100 eV, G₀W₀'s gap is an unconverged 1.43 eV. Extrapolating the mesh, from 32 and 64 points, changes that by −0.01 eV. Extrapolating the basis, by runs with harder PAW files and cutoffs of up to 260 eV on a coarser mesh, and by a remainder that is fitted to higher cutoffs in small cells, changes it by +0.25 eV. The numerical error is about ±0.07 eV, mostly from the basis."]}, "run_times": {"this_property": ["G₀W₀@r²SCAN quasiparticle energies with their ground state, 2 runs (14 atoms, 561 bands, 100 eV screening cutoff): 18 s (32 k-points) and 31 s (64 k-points) on 16 vCPUs (AMD EPYC).", "G₀W₀@r²SCAN quasiparticle energies with their ground state, 4 runs (14 atoms, 2 k-points): from 15 s (561 bands, 100 eV screening cutoff) to 75 s (2,167 bands, 260 eV screening cutoff) on 4 vCPUs (AMD EPYC), summing to 2.3 min.", "r²SCAN single point with band energies (14 atoms, 48 k-points, bands at 15 k-points): 17 s on 4 vCPUs (AMD EPYC).", "Together these used 24 vCPU-minutes."]}}